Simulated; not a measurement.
{"formula": "Mg3PtAu", "space_group": "Fmmm", "property": "orbital make-up of the electronic states", "method": {"name": "r²SCAN, with Löwdin's projections of the states", "program": "our DFT code", "known_error": "In our tests on 61 crystals, our DFT code and VASP agreed within 0.05 eV on a centre and 1 point on a share nine times in ten, but another choice of orbitals often changes a share by 10 to 60% of itself, and typically moves a centre by 0.1 eV, or by 0.3 for an early metal's d and 0.7 for a metal's p."}, "notes": ["Our DFT code projects the states on free atoms' orbitals, made orthogonal by Löwdin's method, and our own script averages over energy, so counts and shares are approximate.", "A shell's centre is the mean energy of the middle 80% of its filled states, over all its element's atoms, and its marks are the means around their 10% and 90% points. Its count includes its share of the bonds, so a formally empty shell has one too.", "Energies are from the Fermi level, and states are counted down to −12 eV. A shell may have gaps between its marks, so its centre is a mean and needn't be a level. Weight in a distant band can pull a mark far out, and the centre too.", "Densities of states are of both spins, and are converged to about 5%, except beside narrow peaks and in dips. Those at the Fermi level are averaged over about 0.1 eV, so beside a steep edge they take in its tail.", "These states are calculated without spin–orbit coupling, which would split Au 5d and Pt 5d."], "caution": "Some of these results are doubtful; see the notes after them.", "values": {"filled_shells": {"Pt 5d": {"electrons_per_atom": 9.5, "centre_eV": -3.54, "lower_mark_eV": -4.8, "upper_mark_eV": -2.2}, "Au 5d": {"electrons_per_atom": 9.8, "centre_eV": -5.13, "lower_mark_eV": -6.1, "upper_mark_eV": -4.0}}, "states_at_the_fermi_level_per_eV_per_atom": 0.34, "mean_states_per_eV_per_atom_in_ranges_from_the_fermi_level": {"−1.5 to 0 eV": 0.29, "−0.3 to 0 eV": 0.31, "0 to 0.3 eV": 0.32, "0 to 1.5 eV": 0.31}, "shares_at_the_fermi_level_percent": {"Pt 5d": 7, "Au 5d": 4, "the rest": 90}, "states_at_the_fermi_level_per_eV_per_atom_of_its_element": {"Pt 5d": 0.12, "Au 5d": 0.063}}, "structure": {"cell": {"a": 5.741, "b": 8.632, "c": 14.903}, "sites": [["Mg", "8i", 0, 0, 0.1937], ["Mg", "16m", 0, 0.1919, 0.3977], ["Pt", "8f", 0.25, 0.25, 0.25], ["Au", "8g", 0.2307, 0, 0]], "relaxed_in": "r²SCAN", "starting_structure": "a calculated one from the Alexandria database"}, "ground_state": {"method": "r²SCAN", "program": "our DFT code", "energy_above_hull_meV_per_atom": 37, "magnetic_order": "none"}, "notes_on_the_results": {"notes": ["Within 1.5 eV of the Fermi level the density of states, per eV and atom and averaged over about 0.1 eV, is highest (0.35) at −0.05 eV. Within 1.5 eV of the Fermi level it is lowest (0.26) at −1.15 eV.", "The rest of the states lies in shells that aren't named, such as most elements' outer s, or in no orbital, as between the atoms. At the Fermi level it is so large that the named shells are a poor description. Most metals' empty p shells aren't projected on, so their neighbours' counts and shares take in part of that weight."]}, "run_times": {"this_property": ["Our DFT code, r²SCAN single point with density of states (10 atoms, 8×8×8 k-mesh, 15×15×15 k-mesh for the density of states): 36 s on 16 vCPUs (AMD EPYC)."]}}